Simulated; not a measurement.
{"formula": "ZrSnSe4", "space_group": "Pmn2_1", "property": "relaxed structure and formation energy", "method": {"name": "r²SCAN+rVV10", "program": "dft", "known_error": "On layered crystals in our tests, it missed measured formation enthalpies by 0.08 eV per atom and volumes by 1.9% on average. Its competing phases and elements may have used any of our builds. Put on one zero, their energies agreed within 0.13 meV per atom in nine of ten, but about one magnetic run in fifty ended in another state."}, "notes": ["A learned potential took the relaxation's first steps, and DFT finished it. No distortion of lower symmetry was looked for, except any that an order of spins or orbitals brings, so the crystal may be unstable against one.", "The values with spin–orbit coupling rest on a further run, with no atom moved. All the others leave it out.", "The hull is built from a list of measured and predicted phases of these elements, in the same method. Most of those were relaxed by a learned potential and then loosely by DFT, which in a few left the potential's cell as it was.", "In our tests the cohesive energies of 22 transition metals missed by 0.4 eV per atom on average, and a compound carries its elements' errors in proportion.", "A label such as Se1 counts that element's sites, in the structure's order.", "The formation energy is relative to ω-Zr (lower in r²SCAN+rVV10 than its usual form), grey Sn and trigonal Se.", "Our list of phases has no other structure of this formula, so none was compared."], "caution": "Some of these results are doubtful; see the notes after them.", "values": {"formation_energy_eV_per_atom": -0.942, "energy_above_hull_meV_per_atom": 65, "cohesive_energy_eV_per_atom": 4.32, "band_gap_eV": 0.0, "states_at_fermi_level_per_eV_per_atom": 0.16, "unenhanced_sommerfeld_coefficient_mJ_per_K2_per_mol_of_atoms": 0.37, "density_g_per_cm3": 5.52, "volume_Å3_per_atom": 26.35, "magnetic_order": "none", "formation_energy_with_spin_orbit_eV_per_atom": -0.94, "band_gap_with_spin_orbit_eV": 0.0, "states_at_fermi_level_with_spin_orbit_per_eV_per_atom": 0.18, "dimensions_of_bonding": 2, "is_polar": true, "nearest_neighbours_Å": {"Zr–Se": 2.68, "Sn–Se": 2.69}, "neighbours": {"Zr": "6 Se at 2.68 to 2.76 Å [ZrSe₆ octahedron]", "Sn": "6 Se at 2.69 to 2.78 Å [SnSe₆ octahedron]", "Se1": "2 Zr at 2.68 Å and 1 Sn at 2.78 Å", "Se2": "2 Sn at 2.70 Å and 1 Zr at 2.73 Å", "Se3": "2 Sn at 2.69 Å and 1 Zr at 2.76 Å", "Se4": "2 Zr at 2.69 Å and 1 Sn at 2.75 Å"}, "shortest_distances_of_other_pairs_Å": {"Zr–Zr": 3.8, "Sn–Sn": 3.8, "Zr–Sn": 3.82}, "lowest_mixture_of_other_formulas": [{"formula": "SnSe2", "space_group": "P-3m1", "share_of_atoms": 0.5, "formation_energy_eV_per_atom": -0.443, "structure_is_from": "the Materials Project"}, {"formula": "ZrSe2", "space_group": "P-3m1", "share_of_atoms": 0.5, "formation_energy_eV_per_atom": -1.57, "structure_is_from": "the Materials Project"}], "energy_above_that_mixture_meV_per_atom": 65}, "structure": {"cell": {"a": 3.797, "b": 6.685, "c": 12.459}, "sites": [["Zr", "2a", 0, 0.081, 0], ["Sn", "2a", 0, 0.4225, 0.5038], ["Se", "2a", 0, 0.0819, 0.3758], ["Se", "2a", 0, 0.4177, 0.8761], ["Se", "2a", 0, 0.7443, 0.1283], ["Se", "2a", 0, 0.7622, 0.6282]], "relaxed_in": "r²SCAN+rVV10", "before_relaxation": {"source": "a calculated one from the Open Quantum Materials Database", "space_group": "Pmn2_1", "cell": {"a": 3.792, "b": 6.763, "c": 13.456}, "sites": [["Zr", "2a", 0, 0.0284, 0], ["Sn", "2a", 0, 0.467, 0.4876], ["Se", "2a", 0, 0.125, 0.3756], ["Se", "2a", 0, 0.3535, 0.8741], ["Se", "2a", 0, 0.6903, 0.1105], ["Se", "2a", 0, 0.8072, 0.6144]]}}, "notes_on_the_results": {"notes": ["The states at the Fermi level are averaged over about 0.1 eV. Its bands overlap so little that this average may be what gives it most of them, so they and the Sommerfeld coefficient are only rough.", "The crystal's relaxation moved far from the starting structure.", "Through its 6 Se, Zr shares edges with 2 Zr and 4 Sn. Through its 6 Se, Sn shares edges with 4 Zr and 2 Sn.", "The strongest bonds, judged by their lengths, form layers, and the shortest contact between those is Se–Se at 3.77 Å.", "No lower state came from starting with parallel spins.", "It has no gap, as the valence and conduction bands overlap, by at least 0.19 eV.", "With spin–orbit coupling it has no gap, as the valence and conduction bands overlap by at least 0.30 eV. Without it there is none, as they overlap by at least 0.19 eV. The two overlaps come from different k-points, so a change in them needn't all be the coupling's.", "Its bands, in r²SCAN+rVV10, touch or overlap only slightly, and that functional can close a real gap."]}, "run_times": {"relaxation_and_ground_state": ["The learned potential PET-MAD, first guess at the structure, which DFT may not use (12 atoms): 11 s on 4 vCPUs (Intel Xeon).", "r²SCAN+rVV10 single point, 2 runs (12 atoms): 31 s (112 k-points, light settings) and 38 s (30 k-points, spin-polarised) on 4 vCPUs (Intel Xeon).", "r²SCAN+rVV10 single point, 2 runs (12 atoms, 112 k-points, spin-polarised, light settings): 18 to 20 s each on 16 vCPUs (Intel Xeon).", "r²SCAN+rVV10 relaxation, 2 runs (12 atoms): 43 s (288 k-points, 2 steps) and 55 s (112 k-points, 8 steps) on 16 vCPUs (Intel Xeon).", "r²SCAN+rVV10 single point with band energies, 3 runs (12 atoms, 162 k-points): from 23 s (bands at 19 k-points) to 47 s (bands at 423 k-points) on 16 vCPUs (Intel Xeon), summing to 1.8 min.", "r²SCAN+rVV10 single point with density of states (12 atoms, 64 k-points, 512-point k-mesh for the density of states): 39 s on 16 vCPUs (Intel Xeon).", "r²SCAN+rVV10+SOC single point with density of states (12 atoms, 64 k-points, 512-point k-mesh for the density of states): 1.8 min on 16 vCPUs (Intel Xeon).", "r²SCAN+rVV10+SOC single point with band energies (12 atoms, 64 k-points, bands at 14 k-points): 32 s on 16 vCPUs (Intel Xeon).", "Together these used 1.9 vCPU-hours."]}}